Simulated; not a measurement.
{"formula": "Ag2HgSnTe2S2", "space_group": "C2", "property": "lattice thermal conductivity", "of": {"temperature_K": 300}, "method": {"name": "the phonons' Boltzmann equation with three-phonon, four-phonon and isotope scattering, and wave-like tunnelling between branches, on forces from r²SCAN+rVV10", "program": "The DFT code, phono3py 4.13 and FourPhonon 1.3, with our own scripts for the force constants", "known_error": "In our tests near 300 K, some in PBEsol, crystals that were too anharmonic for this method or had imaginary modes came out at 0.3 to 4 times the measured value."}, "notes": ["Te and S are ordered here on sites with like surroundings, over which a real sample may mix them at random. The conductivity is the ordered model's. Scattering by disorder is left out, so the disordered alloy's may be several times lower, above all where it mixes unlike masses.", "Wavevectors q are in the reciprocal axes of the conventional cell.", "The values leave out spin–orbit coupling.", "The remaining notes are on the crystal's structure and ground state.", "The ground state's two gaps alone don't show whether spin–orbit coupling has inverted the bands.", "r²SCAN+rVV10 puts Cu's and Ag's filled d levels too high, so such a compound's gap is typically 0.6 to 1.1 eV too narrow, and can close."], "caution": "Some of these results are doubtful; see the notes after them.", "structure": {"cell": {"a": 13.695, "b": 6.025, "c": 6.037, "beta": 115.1}, "sites": [["Ag", "4c", 0.247, 0, 0.3164], ["Hg", "2a", 0, 0.5451, 0], ["Sn", "2b", 0, 0.0584, 0.5], ["Te", "4c", 0.1405, 0.7852, 0.8666], ["S", "4c", 0.1143, 0.2687, 0.3588]], "relaxed_in": "r²SCAN+rVV10", "starting_structure": "a calculated one from the Open Quantum Materials Database"}, "values": {"conductivity_W_per_m_K": null}, "ground_state": {"method": "r²SCAN+rVV10", "program": "dft", "energy_above_hull_meV_per_atom": 59, "magnetic_order": "none"}, "notes_on_the_results": {"notes": ["The conductivity isn't settled, since at 300 K the calculated widths of its phonons are on average 11.3% of their frequencies, and we trust this perturbation theory only up to 8%. Without four-phonon scattering, whose calculated rates are unsure once they are so high, the mean width would be 5.7%. The fitted force constants give no imaginary phonon.", "The solution itself came to 0.28 W/(m K), as a mean over directions. That and the figures below may be far off, and count as no values. In our tests, crystals that were too anharmonic mostly came out at 0.4 to 0.9 times their measured conductivities, but CuI at 4 times. The force constants were fitted to the forces in 178 randomly displaced supercells, without the long-range forces of Born charges, for which the crystal's gap in r²SCAN+rVV10 is too narrow.", "By direction, the solution came to 0.31 W/(m K) along a, 0.27 along b and 0.27 along c.", "The heat capacity is 1.40 MJ/(m³ K). In displacements as large as classical thermal motion's, the cubic forces are 26% of the harmonic ones. The strongest bonds set that figure, which says little of a loosely held atom. Over all the modes, most of which carry little heat, the phonons' widths are on average 11.3% of their frequencies, and would be 5.7% without four-phonon scattering. Four-phonon collisions make 41% of the scattering of those that carry the heat.", "Half of the heat is carried by phonons below 16 cm⁻¹, and nine tenths below 73, in a spectrum that reaches 330 and whose widest gap runs from 251 to 307. Half is carried by free paths of over 5.4 nm, in modes that hold 0.46% of the heat capacity. Half is carried by phonons that are faster than 1.3 km/s, and half by those that live longer than 4.3 ps. These medians follow whichever modes still carry the heat, so more scattering can raise them.", "By frequency, in steps of 10 cm⁻¹ from zero, the shares of the heat are 28, 28, 11, 5, 6, 4, 7, 6, 1 and 1%, with 4% above 100. By branch, counted from the lowest at each wavevector, the first 6 carry 27, 29, 7, 4, 4 and 2%, and the other 18 together 28%.", "These are the 8 modes with the largest shares of the heat on this mesh of 1,210 wavevectors, each with its number of equivalent wavevectors, its frequency, speed and lifetime, and their joint share: branch 1 at q = (0, 0, 1/11), ×2, 7 cm⁻¹, 1.6 km/s, 54 ps, 4.5%; branch 2 at q = (0, 1/11, 0), ×2, 9 cm⁻¹, 1.6 km/s, 47 ps, 4.3%; branch 2 at q = (1/5, 0, 0), ×2, 9 cm⁻¹, 1.5 km/s, 46 ps, 3.6%; branch 1 at q = (1/5, 0, 0), ×2, 9 cm⁻¹, 1.6 km/s, 40 ps, 3.3%; branch 1 at q = (1/5, 0, −1/11), ×2, 6 cm⁻¹, 1.4 km/s, 44 ps, 3.0%; branch 2 at q = (0, 1/11, 1/11), ×4, 11 cm⁻¹, 1.6 km/s, 18 ps, 2.7%; branch 2 at q = (1/5, 1/11, −1/11), ×4, 10 cm⁻¹, 1.5 km/s, 19 ps, 2.7%; branch 2 at q = (1/5, 1/11, 0), ×4, 12 cm⁻¹, 1.5 km/s, 18 ps, 2.3%. The modes nearest Γ also stand for the longer waves that the mesh misses, so their shares, and those of the lowest frequencies, depend on the mesh. The four-phonon rates are sampled at random, so the lifetime and share of a mode that is scattered mostly that way can be far off.", "It would be 62% higher without four-phonon scattering, the same with one isotope of each element, and the same by relaxation times. Tunnelling between modes gives 42% of it, or 0.12 W/(m K), which is left out of the shares of the heat above. Our own correction for the longest sound waves, which phono3py's mesh samples poorly, gives 9% of the conductivity. In grains of 100 nm, whose walls scatter every phonon, it is 0.25 W/(m K), or 89% as much. Of the heat in those grains, tunnelling aside, half is carried below 22 cm⁻¹ and nine tenths below 75, and the lowest three branches carry 55%. With the bulk crystal's tunnelling, the conductivity within such a grain is 0.28 W/(m K) along a, 0.24 along b and 0.24 along c. Tunnelling isn't calculated again for the mean values without four-phonon scattering, with one isotope of each element and in grains, but is held at 0.12 W/(m K).", "By the fitted force constants, the lowest optical mode at Γ is 20 cm⁻¹, with 43% of its kinetic energy on Hg, 34% on Ag and 19% on Te; and the lowest mode of the waves that double the cell, at the zone-boundary point q = (1, 0, 0), is 16 cm⁻¹, with 58% of its kinetic energy on Ag, 23% on Te and 16% on Hg. Under 40 cm⁻¹ the fit can be off by tens of cm⁻¹, and can hide a weak instability.", "At 300 K its phonons are strongly damped. Heat then also shifts their frequencies, which is left out, and can change the value by a third or more.", "A separate calculation of its harmonic spectrum, by frozen waves, found no imaginary mode at its own wavevectors."]}, "run_times": {"this_property": ["Drawing of randomly displaced supercells: 1 s on 4 vCPUs (AMD EPYC).", "r²SCAN+rVV10 single point, 182 runs: from 12 s (32 atoms, 18 k-points) to 80 s (40 atoms, 60 k-points) on 16 vCPUs, summing to 92 min.", "phono3py and FourPhonon, phonon Boltzmann transport with three-phonon scattering and randomly sampled four-phonon processes, after a fit of force constants to given forces (8 atoms, 1,210 three-phonon q-points): 4.8 min on 16 vCPUs (Intel Xeon).", "Together these used 26 vCPU-hours."]}}